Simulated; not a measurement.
{"formula": "RbSrPdF6", "space_group": "Imma", "property": "relaxed structure and formation energy", "method": {"name": "r²SCAN", "program": "dft", "known_error": "On oxides and halides in our tests, it missed measured formation enthalpies by 0.07 eV per atom and volumes by 1% on average. Its competing phases and elements may have used any of our builds. Put on one zero, their energies agreed within 0.13 meV per atom in nine of ten, but about one magnetic run in fifty ended in another state."}, "notes": ["A learned potential took the relaxation's first steps, and DFT finished it. No distortion of lower symmetry was looked for, except any that an order of spins or orbitals brings, so the crystal may be unstable against one.", "The hull is built from a list of measured and predicted phases of these elements, in the same method. Most of those were relaxed by a learned potential and then loosely by DFT, which in a few left the potential's cell as it was.", "In our tests the cohesive energies of 22 transition metals missed by 0.4 eV per atom on average, and a compound carries its elements' errors in proportion.", "A label such as F1 counts that element's sites, in the structure's order.", "Our list of phases has no other structure of this formula, so none was compared.", "r²SCAN can choose the wrong magnetic order, or give one to a crystal that really has none."], "caution": "Some of these results are doubtful; see the notes after them.", "structure": {"cell": {"a": 7.824, "b": 7.9, "c": 10.153}, "sites": [["Rb", "4e", 0, 0.25, 0.657], ["Sr", "4c", 0.25, 0.25, 0.25], ["Pd", "4a", 0, 0, 0], ["F", "4e", 0, 0.25, 0.0843], ["F", "4e", 0, 0.25, 0.3807], ["F", "16j", 0.1764, 0.0351, 0.8661]], "relaxed_in": "r²SCAN", "before_relaxation": {"source": "a calculated one from the Alexandria database", "space_group": "Imma", "cell": {"a": 7.938, "b": 8.149, "c": 10.248}, "sites": [["Rb", "4e", 0, 0.25, 0.6551], ["Sr", "4c", 0.25, 0.25, 0.25], ["Pd", "4a", 0, 0, 0], ["F", "4e", 0, 0.25, 0.0705], ["F", "4e", 0, 0.25, 0.3782], ["F", "16j", 0.1769, 0.0291, 0.8646]]}}, "values": {"formation_energy_eV_per_atom": -2.776, "energy_above_hull_meV_per_atom": 46, "cohesive_energy_eV_per_atom": 4.1, "band_gap_eV": 1.55, "gap_is_direct": false, "least_direct_gap_eV": 1.57, "density_g_per_cm3": 4.16, "volume_Å3_per_atom": 17.43, "magnetic_order": "antiferromagnetic", "kind_of_order_is_decided_in_this_method": true, "net_moment_μB_per_formula_unit": 0.0, "dimensions_of_bonding": 3, "is_polar": false, "nearest_neighbours_Å": {"Pd–F": 1.96, "Sr–F": 2.36, "Rb–F": 2.81}, "neighbours": {"Rb": "9 F (1 at 2.81, 4 at 3.05 and 4 at 3.06 Å)", "Sr": "8 F (2 at 2.36, 2 at 2.58 and 4 at 2.61 Å)", "Pd": "6 F (4 at 1.96 and 2 at 2.15 Å) [PdF₆ octahedron, angles 82 to 98°]", "F1": "2 Pd at 2.15 Å (133° apart) and 2 Sr at 2.58 Å", "F2": "2 Sr at 2.36 Å (112° apart) and 1 Rb at 2.81 Å", "F3": "1 Pd at 1.96 Å, 1 Sr at 2.61 Å and 2 Rb at 3.05 and 3.06 Å"}, "shortest_distances_of_other_pairs_Å": {"Sr–Pd": 3.76, "Sr–Sr": 3.91, "Pd–Pd": 3.95}, "lowest_mixture_of_other_formulas": [{"formula": "Rb2PdF6", "space_group": "Fm-3m", "share_of_atoms": 0.5, "formation_energy_eV_per_atom": -2.34, "structure_is_from": "the Materials Project"}, {"formula": "SrPdF4", "space_group": "I4/mcm", "share_of_atoms": 0.333, "formation_energy_eV_per_atom": -2.837, "structure_is_from": "the Materials Project"}, {"formula": "SrF2", "space_group": "Fm-3m", "share_of_atoms": 0.167, "formation_energy_eV_per_atom": -4.24, "structure_is_from": "the Materials Project"}], "energy_above_that_mixture_meV_per_atom": 46}, "notes_on_the_results": {"notes": ["Through its 8 F, Sr shares edges with 2 Sr and 4 Pd. Through its 6 F, Pd shares edges with 4 Sr, and corners with 2 Pd (Pd–F–Pd 133°). That count leaves out Rb.", "The formation energy is relative to bcc Rb, fcc Sr (ferromagnetic in r²SCAN, unlike the real metal; the moments lower that metal by about 8 meV per Sr atom), fcc Pd (ferromagnetic in r²SCAN, unlike the real metal; the moments lower that metal by about 10 meV per Pd atom) and F₂ molecules.", "The band gap is indirect, from the zone-boundary point k = (0, 0.5, 0.5) to a point near k = (0.5, 0.5, 0.49). The least direct gap lies at a point near k = (0.5, 0.5, 0.49). Here k is in the reciprocal axes of the conventional cell.", "Without a U, the gap in r²SCAN of a compound with moments on an open d shell can be several times too narrow."]}, "run_times": {"relaxation_and_ground_state": ["The learned potential PET-MAD, first guess at the structure, which DFT may not use (18 atoms): 15 s on 4 vCPUs (AMD EPYC).", "r²SCAN single point, 4 runs (18 atoms): from 12 s (4×4×4 k-mesh, light settings) to 34 s (4×4×4 k-mesh, spin-polarised, light settings) on 4 vCPUs (Intel Xeon), summing to 86 s.", "r²SCAN single point, 9 runs (spin-polarised): from 9 s (18 atoms, 4×4×4 k-mesh, light settings) to 28 s (36 atoms, 36 k-points, light settings) on 16 vCPUs (Intel Xeon), summing to 3.0 min.", "r²SCAN relaxation, 3 runs (18 atoms, spin-polarised): from 13 s (4×4×4 k-mesh, 5 steps) to 18 s (3×3×3 k-mesh, 7 steps) on 16 vCPUs (Intel Xeon), summing to 47 s.", "r²SCAN single point with band energies, 3 runs (18 atoms, 5×5×5 k-mesh, spin-polarised): from 22 s (bands at 30 k-points) to 37 s (bands at 81 k-points) on 16 vCPUs (Intel Xeon), summing to 85 s.", "Together these used 90 vCPU-minutes."]}}